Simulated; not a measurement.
{"formula": "Fr5CuO2Se", "space_group": "P4/mmm", "property": "electric field gradients and quadrupole couplings", "method": {"name": "r²SCAN+rVV10", "program": "dft", "known_error": "In our tests on 74 crystals, 83 quadrupole couplings of various elements lay typically 10% from the measured ones, and within 25% four times in five, though small ones can be far off."}, "notes": ["The gradients are for atoms at rest. Vzz is the tensor's principal value of largest size. A coupling is the size of eQVzz/h, for the isotope's tabulated quadrupole moment Q (Stone, IAEA, INDC(NDS)-0833, 2021). A site's number counts its element's sites in the structure's order.", "We haven't compared a gradient at Fr1 and Fr2 with measurement, so the known error doesn't cover it.", "The values leave out spin–orbit coupling.", "The remaining notes are on the crystal's structure and ground state.", "Nearly all the compounds of Fr from which the hull is built are copies of like elements' compounds, so a missing competing phase is likelier than usual.", "r²SCAN binds monovalent Cu in oxides too weakly against divalent Cu and the metal, by about 0.1 eV for each Cu atom in our test against measurement. So it makes Cu₂O unstable against CuO and Cu, though the real one is stable.", "r²SCAN+rVV10 puts Cu's and Ag's filled d levels too high, so such a compound's gap is typically 0.6 to 1.1 eV too narrow, and can close."], "values": {"sites": {"Fr1": {"Vzz_1e21_V_per_m2": -41.5, "asymmetry": 0.0}, "Fr2": {"Vzz_1e21_V_per_m2": -46.8, "asymmetry": 0.02}, "Cu": {"Vzz_1e21_V_per_m2": -10.8, "asymmetry": 0.0, "Vzz_axis": "along c (towards a neighbouring O)", "isotope": "63Cu", "quadrupole_coupling_size_MHz": 57.6, "highest_NQR_line_MHz": 28.8}, "O": {"Vzz_1e21_V_per_m2": 5.69, "asymmetry": 0.0, "isotope": "17O", "quadrupole_coupling_size_MHz": 3.52, "highest_NQR_line_MHz": 1.06}, "Se": {"Vzz_1e21_V_per_m2": -1.03, "asymmetry": 0.0}}}, "structure": {"cell": {"a": 5.958, "c": 9.51}, "sites": [["Fr", "1a", 0, 0, 0], ["Fr", "4i", 0, 0.5, 0.2668], ["Cu", "1b", 0, 0, 0.5], ["O", "2g", 0, 0, 0.3127], ["Se", "1c", 0.5, 0.5, 0]], "relaxed_in": "r²SCAN+rVV10", "starting_structure": "a guess, made by putting other elements into another crystal's structure, with its cell estimated from like compounds, by learned potentials and a fit to DFT's volumes"}, "ground_state": {"method": "r²SCAN+rVV10", "program": "dft", "energy_above_hull_meV_per_atom": 12, "magnetic_order": "none"}, "notes_on_the_results": {"notes": ["By Löwdin's projections, Cu's d orbitals hold 9.57 electrons, and dxy + dx²−y² − (dxz + dyz)/2 − dz² is +0.39, with z along the axis of Vzz. These counts move charge from anions to cations, so they compare only between sites with like neighbours, and to about 0.03 electron. A positive imbalance makes Vzz more positive, but uneven p orbitals, which aren't counted, often outweigh it."]}, "run_times": {"this_property": ["r²SCAN+rVV10 single point with electric field gradients (9 atoms, 128 k-points): 50 s on 4 vCPUs (Intel Xeon).", "r²SCAN+rVV10 single point (9 atoms, 128 k-points): 65 s on 4 vCPUs (Intel Xeon).", "Together these used 7.7 vCPU-minutes."]}}